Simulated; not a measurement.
{"formula": "NH4V3O7", "space_group": "P-1", "property": "band gap and magnetic moments under pressure", "method": {"name": "r²SCAN+U+rVV10 (U = 1 eV on V), from cells of slightly less and more volume with the shape and atoms relaxed, at 0 K", "program": "dft", "known_error": "In our tests of r²SCAN on nine mostly stiff crystals without moments, the gap's dE/d ln V was on average 1.0 eV from the measured one and its dE/dP 7 meV per GPa, though a soft crystal's error per GPa can be many times that, and those tests say nothing of a magnet's slopes."}, "notes": ["Its molecules, chains or layers are only weakly bound to one another, so the modulus, and any slope per GPa, is rough.", "The remaining notes are on the crystal's structure and ground state.", "r²SCAN+U+rVV10 can choose the wrong magnetic order, or give one to a crystal that really has none.", "A U can give moments to a compound with one d electron that really has none, as it does the metal SrVO₃, and VO₂, whose ions really pair."], "caution": "The crystal's structure or ground state is in some doubt; see the notes after the results.", "values": {"gap_slope_with_pressure_meV_per_GPa": -22.2, "gap_slope_with_log_volume_eV": 1.52, "least_direct_gap_slope_with_log_volume_eV": 1.5, "log_moment_slope_with_log_volume": 0.02, "hydrostatic_bulk_modulus_GPa": 68.4}, "structure": {"cell": {"a": 3.712, "b": 8.264, "c": 9.9, "alpha": 92.7, "beta": 100.34, "gamma": 102.78}, "sites": [["N", "2i", 0.0761, 0.2634, 0.4176], ["H", "2i", 0.0539, 0.6496, 0.628], ["H", "2i", 0.1103, 0.8139, 0.5341], ["H", "2i", 0.1713, 0.1978, 0.3461], ["H", "2i", 0.2961, 0.3229, 0.4937], ["V", "2i", 0.286, 0.8486, 0.2305], ["V", "2i", 0.3446, 0.139, 0.0541], ["V", "2i", 0.3875, 0.4388, 0.8283], ["O", "2i", 0.1342, 0.6143, 0.1581], ["O", "2i", 0.1969, 0.8955, 0.9954], ["O", "2i", 0.2599, 0.1862, 0.8289], ["O", "2i", 0.3348, 0.4889, 0.671], ["O", "2i", 0.3703, 0.8481, 0.3961], ["O", "2i", 0.3958, 0.0967, 0.2208], ["O", "2i", 0.4715, 0.3709, 0.0724]], "relaxed_in": "r²SCAN+U+rVV10 (U = 1 eV on V)", "starting_structure": "a calculated one from the Materials Project"}, "ground_state": {"method": "r²SCAN+U+rVV10", "program": "dft", "energy_above_hull_meV_per_atom": 40, "band_gap_eV": 0.91, "magnetic_order": "ferromagnetic", "kind_of_order_is_decided_in_this_method": false}, "notes_on_the_results": {"notes": ["With 2% less and more volume (steps of 0.02 in ln V), and the shape and atoms relaxed, in the same magnetic order, the pressure changes by +1.44 and −1.29 GPa, which is a bulk modulus of 68.4 GPa. Each 1% of volume changes a by 0.10%, b by 0.13% and c by 0.67%, and the angles too.", "The r²SCAN+U+rVV10 gap changes by −30 meV when squeezed and by +31 meV when stretched, so dE/d ln V is 1.52 eV and dE/dP is −22.2 meV per GPa.", "The least direct gap changes by −30 meV when squeezed and by +30 meV when stretched, so its dE/d ln V is 1.50 eV and its dE/dP is −21.9 meV per GPa.", "The integral of the spin density's size, which is 0.18 μB per atom, changes by −0.05% when squeezed and by +0.04% when stretched, so d ln m/d ln V is 0.02. The net moment doesn't change.", "The remaining notes are on the crystal's structure and ground state.", "The crystal's relaxation began in space group C2/m with 30 atoms in the primitive cell, and didn't keep that symmetry.", "The magnetic order is undecided, since an order that lay near or below parallel spins in rougher runs has no final run on this structure."]}, "run_times": {"this_property": ["r²SCAN+U+rVV10 relaxation in a fixed cell, 9 runs (60 atoms, 75 k-points, spin-polarised): from 73 s (1 step) to 4.9 min (7 steps) on 16 vCPUs (AMD EPYC), summing to 31 min.", "r²SCAN+U+rVV10 single point, 2 runs (30 atoms, 160 k-points, spin-polarised): 34 to 39 s each on 16 vCPUs (AMD EPYC).", "r²SCAN+U+rVV10 single point with band energies, 3 runs (30 atoms, 160 k-points, bands at 103 k-points, spin-polarised): 45 to 53 s each on 16 vCPUs (AMD EPYC), summing to 2.5 min.", "Together these used 9.4 vCPU-hours."]}}